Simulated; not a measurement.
{"formula": "Cd2OS", "space_group": "I-42d", "property": "shifts of the vibrations at Γ with pressure", "method": {"name": "harmonic modes at Γ, from force constants by perturbation theory in r²SCAN, in cells with 2% less and more volume, with the shape and atoms relaxed", "program": "The DFT code, with our own scripts for the modes and their slopes", "known_error": "In our tests on 14 insulators without moments, half of 62 measured slopes, all under 10 cm⁻¹ per GPa, were met within 0.4, and nine in ten within 1.1."}, "notes": ["A Grüneisen parameter is −d ln ν/d ln V, and a slope is that times the frequency over the bulk modulus, both at zero pressure and 0 K.", "In our tests, two codes' Grüneisen parameters differed by up to 0.15 for lines above 170 cm⁻¹, and mostly by up to 0.4 for those from 90 to 150, and none under 90 was compared. For a line near 90 cm⁻¹ that pressure softens fast, they were −5.9 and −4.4.", "Polar modes are taken at their transverse frequencies.", "The remaining notes are on the crystal's structure and ground state.", "The gap of an oxide of Zn, Cd, In or tetravalent Sn in r²SCAN is often half the real one."], "values": {"highest_mode_slope_cm-1_per_GPa": 8.9, "highest_mode_gruneisen_parameter": 1.67, "least_gruneisen_parameter_of_modes_from_50_cm-1": -2.8, "modes": [{"frequency_cm-1": 55, "symmetry": "E", "allowed_in": "Raman and infrared", "gruneisen_parameter": -2.8, "slope_cm-1_per_GPa": -1.9, "kinetic_energy_and_motion": "Cd 91%"}, {"frequency_cm-1": 85, "symmetry": "B1", "allowed_in": "Raman", "gruneisen_parameter": -0.7, "slope_cm-1_per_GPa": -0.8, "kinetic_energy_and_motion": "Cd 90%"}, {"frequency_cm-1": 88, "symmetry": "E", "allowed_in": "Raman and infrared", "gruneisen_parameter": -0.6, "slope_cm-1_per_GPa": -0.6, "kinetic_energy_and_motion": "Cd 93%"}, {"frequency_cm-1": 91, "symmetry": "B2", "allowed_in": "Raman and infrared", "gruneisen_parameter": -0.8, "slope_cm-1_per_GPa": -0.9, "kinetic_energy_and_motion": "Cd 90%"}, {"frequency_cm-1": 136, "symmetry": "A2", "allowed_in": "neither Raman nor infrared", "gruneisen_parameter": 0.9, "slope_cm-1_per_GPa": 1.6, "kinetic_energy_and_motion": "Cd 100%"}, {"frequency_cm-1": 144, "symmetry": "A1", "allowed_in": "Raman", "gruneisen_parameter": 1.3, "slope_cm-1_per_GPa": 2.3, "kinetic_energy_and_motion": "Cd 100%"}, {"frequency_cm-1": 183, "symmetry": "A2", "allowed_in": "neither Raman nor infrared", "gruneisen_parameter": 1.49, "slope_cm-1_per_GPa": 3.4, "kinetic_energy_and_motion": "Cd 100%"}, {"frequency_cm-1": 227, "symmetry": "B2", "allowed_in": "Raman and infrared", "gruneisen_parameter": 1.69, "slope_cm-1_per_GPa": 4.7, "kinetic_energy_and_motion": "S 79%, Cd 19%"}, {"frequency_cm-1": 245, "symmetry": "E", "allowed_in": "Raman and infrared", "gruneisen_parameter": 1.87, "slope_cm-1_per_GPa": 5.6, "kinetic_energy_and_motion": "S 79%, Cd 16%"}, {"frequency_cm-1": 280, "symmetry": "B1", "allowed_in": "Raman", "gruneisen_parameter": 1.47, "slope_cm-1_per_GPa": 5.1, "kinetic_energy_and_motion": "S 91%"}, {"frequency_cm-1": 284, "symmetry": "E", "allowed_in": "Raman and infrared", "gruneisen_parameter": 1.66, "slope_cm-1_per_GPa": 5.8, "kinetic_energy_and_motion": "S 91%"}, {"frequency_cm-1": 386, "symmetry": "E", "allowed_in": "Raman and infrared", "gruneisen_parameter": 1.62, "slope_cm-1_per_GPa": 7.7, "kinetic_energy_and_motion": "O 87%; stretches Cd–O"}, {"frequency_cm-1": 393, "symmetry": "B2", "allowed_in": "Raman and infrared", "gruneisen_parameter": 2.04, "slope_cm-1_per_GPa": 9.9, "kinetic_energy_and_motion": "O 88%; stretches Cd–O"}, {"frequency_cm-1": 406, "symmetry": "E", "allowed_in": "Raman and infrared", "gruneisen_parameter": 1.59, "slope_cm-1_per_GPa": 8.0, "kinetic_energy_and_motion": "O 96%; stretches Cd–O"}, {"frequency_cm-1": 436, "symmetry": "B1", "allowed_in": "Raman", "gruneisen_parameter": 1.67, "slope_cm-1_per_GPa": 8.9, "kinetic_energy_and_motion": "O 98%; stretches Cd–O"}], "bulk_modulus_GPa": 81, "percent_change_of_axes_for_1_percent_of_volume": {"a": 0.34, "c": 0.32}}, "structure": {"cell": {"a": 5.477, "c": 10.806}, "sites": [["Cd", "8d", 0.1973, 0.25, 0.125], ["O", "4a", 0, 0, 0], ["S", "4b", 0, 0, 0.5]], "relaxed_in": "r²SCAN", "starting_structure": "a calculated one from the Alexandria database"}, "ground_state": {"method": "r²SCAN", "program": "dft", "energy_above_hull_meV_per_atom": 72, "magnetic_order": "none"}, "notes_on_the_results": {"notes": ["A separate calculation of its harmonic spectrum, by frozen waves, found no imaginary mode at its own wavevectors."]}, "run_times": {"this_property": ["r²SCAN relaxation in a fixed cell, 5 runs (8 atoms, 245 k-points): from 13 s (1 step) to 27 s (2 steps) on 4 vCPUs, summing to 89 s.", "r²SCAN DFPT Γ-point phonons with their ground state, 4 runs (8 atoms): from 27 s (245 k-points) to 1.7 min (972 k-points) on 16 vCPUs (AMD EPYC), summing to 5.1 min.", "Together these used 88 vCPU-minutes."]}}